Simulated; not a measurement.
{"formula": "Sr3CaCu4O8", "space_group": "Pmmm", "property": "Raman spectrum", "method": {"name": "harmonic modes at Γ, from force constants by displacements in r²SCAN", "program": "The DFT code, with our own scripts for the modes and their symmetries", "known_error": "In our tests on 11 magnets with a gap, ten of them with a U, half of 62 measured Raman lines were met within 1.2%, and nine in ten within 3.8%; none of those crystals had an imaginary mode at Γ."}, "notes": ["Only a few kinds of bond are examined in naming a mode's motion, so it may also stretch others.", "Scattering by magnons is left out.", "The remaining notes are on the crystal's structure and ground state.", "r²SCAN can choose the wrong magnetic order, or give one to a crystal that really has none."], "caution": "Some of these results are doubtful; see the notes after them.", "structure": {"cell": {"a": 3.372, "b": 3.901, "c": 15.558}, "sites": [["Sr", "1a", 0, 0, 0], ["Sr", "2q", 0, 0, 0.2527], ["Ca", "1c", 0, 0, 0.5], ["Cu", "2t", 0.5, 0.5, 0.1262], ["Cu", "2t", 0.5, 0.5, 0.3777], ["O", "1f", 0.5, 0.5, 0], ["O", "1h", 0.5, 0.5, 0.5], ["O", "2s", 0.5, 0, 0.1266], ["O", "2s", 0.5, 0, 0.3818], ["O", "2t", 0.5, 0.5, 0.2524]], "relaxed_in": "r²SCAN", "starting_structure": "a calculated one from the Materials Project"}, "values": {"lines_allowed_by_symmetry": 18, "strongest_line_cm-1": null, "strongest_line_percent_of_area": null, "strongest_line_efficiency_1e-9_per_cm_per_sr": null, "total_efficiency_1e-9_per_cm_per_sr": null, "lines": [{"frequency_cm-1": 58, "symmetry": "B2g", "kinetic_energy_and_motion": "Sr 52%, Cu 30%, O 18%"}, {"frequency_cm-1": 89, "symmetry": "B3g", "kinetic_energy_and_motion": "Sr 65%, Cu 23%"}, {"frequency_cm-1": 135, "symmetry": "Ag", "kinetic_energy_and_motion": "Sr 73%, Cu 17%"}, {"frequency_cm-1": 137, "symmetry": "B2g", "kinetic_energy_and_motion": "Cu 76%, O 19%"}, {"frequency_cm-1": 153, "symmetry": "B2g", "kinetic_energy_and_motion": "Cu 60%, Sr 32%"}, {"frequency_cm-1": 186, "symmetry": "B3g", "kinetic_energy_and_motion": "Cu 72%, Sr 17%"}, {"frequency_cm-1": 189, "symmetry": "B3g", "kinetic_energy_and_motion": "Cu 75%"}, {"frequency_cm-1": 207, "symmetry": "B2g", "kinetic_energy_and_motion": "O 91%"}, {"frequency_cm-1": 222, "symmetry": "Ag", "kinetic_energy_and_motion": "Cu 67%, Sr 25%"}, {"frequency_cm-1": 255, "symmetry": "B2g", "kinetic_energy_and_motion": "O 80%, Cu 18%"}, {"frequency_cm-1": 266, "symmetry": "Ag", "kinetic_energy_and_motion": "Cu 88%"}, {"frequency_cm-1": 276, "symmetry": "B2g", "kinetic_energy_and_motion": "O 84%"}, {"frequency_cm-1": 344, "symmetry": "B3g", "kinetic_energy_and_motion": "O 90%"}, {"frequency_cm-1": 400, "symmetry": "Ag", "kinetic_energy_and_motion": "O 90%"}, {"frequency_cm-1": 426, "symmetry": "Ag", "kinetic_energy_and_motion": "O 90%"}, {"frequency_cm-1": 505, "symmetry": "B3g", "kinetic_energy_and_motion": "O 88%; stretches Cu–O"}, {"frequency_cm-1": 515, "symmetry": "B3g", "kinetic_energy_and_motion": "O 89%; stretches Cu–O"}, {"frequency_cm-1": 525, "symmetry": "Ag", "kinetic_energy_and_motion": "O 88%; stretches Cu–O"}], "optical_modes_by_where_symmetry_allows_them": {"Raman": "6Ag + 6B2g + 6B3g", "infrared": "9B1u + 9B2u + 9B3u"}}, "ground_state": {"method": "r²SCAN", "program": "dft", "energy_above_hull_meV_per_atom": 17, "magnetic_order": "antiferromagnetic"}, "notes_on_the_results": {"notes": ["The lines' areas aren't calculated. The DFT code gives a magnet's only in a GGA, and in PBEsol without a U this one has no gap, or almost none.", "An imaginary frequency means that in r²SCAN the crystal would distort along that vibration. Moving the atoms along the vibration at 79i cm⁻¹ would lower the space group to Pmm2.", "An imaginary mode, B3u at 79i cm⁻¹, isn't Raman-active, and so isn't among the lines.", "Its harmonic spectrum, by frozen waves, has a mode of 77i cm⁻¹ at Γ, so the crystal may distort at 0 K, and all of this is for the undistorted structure.", "The remaining notes are on the crystal's structure and ground state.", "Without a U, the gap in r²SCAN of a compound with moments on an open d shell can be several times too narrow."]}, "run_times": {"this_property": ["r²SCAN finite-difference Γ-point phonons with their ground state (32 atoms, 50 k-points, spin-polarised): 10 min on 16 vCPUs (Intel Xeon).", "PBEsol single point (32 atoms, 24 k-points, spin-polarised): 30 s on 4 vCPUs (Intel Xeon).", "Together these used 2.8 vCPU-hours."]}}